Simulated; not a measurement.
{"formula": "Cr2Mn4Ga3N3", "space_group": "C2/c", "property": "Bader charges", "method": {"name": "r²SCAN, with Bader's analysis of the density", "program": "our DFT code", "known_error": "In our tests on over 100 crystals, our DFT code's and VASP's mean charges of an element differed by 0.01 e in the median, and by about 0.3 e at most, in perchlorates, where our DFT code's match a calculation with all the electrons."}, "notes": ["A Bader charge is not an oxidation state: in a salt it's usually smaller, and in an alloy it also counts how the atoms share the space.", "Our own script averages the atoms' charges, and gives any maximum of the density on a bond between two like atoms of a non-metal or metalloid to those atoms.", "Electrons between the atoms, as in an electride, count as an atom's unless the density has a maximum there.", "The remaining notes are on the crystal's structure and ground state.", "r²SCAN can give a metal moments that are too large, or that the real one lacks, and can choose the wrong order.", "r²SCAN's large moments on Mn made several metals' volumes over 5% too large in our tests."], "values": {"mean_charges_e": {"Cr": 1.11, "Mn": 0.97, "Ga": -0.43, "N": -1.6}, "mean_basin_volumes_Å3": {"Cr": 10.1, "Mn": 10.3, "Ga": 17.3, "N": 10.3}}, "structure": {"cell": {"a": 8.773, "b": 5.099, "c": 13.223, "beta": 102.75}, "sites": [["Cr", "8f", 0.0544, 0.0844, 0.9101], ["Mn", "8f", 0.1132, 0.4192, 0.0894], ["Mn", "8f", 0.2189, 0.4149, 0.4104], ["Ga", "4e", 0, 0.5779, 0.25], ["Ga", "8f", 0.1694, 0.0861, 0.2496], ["N", "4c", 0.25, 0.25, 0], ["N", "8f", 0.0805, 0.2411, 0.5001]], "relaxed_in": "r²SCAN", "starting_structure": "a calculated one from the Open Quantum Materials Database"}, "ground_state": {"method": "r²SCAN", "program": "our DFT code", "energy_above_hull_meV_per_atom": 60, "magnetic_order": "antiferromagnetic"}, "run_times": {"this_property": ["Our DFT code, r²SCAN single point with Bader charges (24 atoms, 300 k-points, spin-polarised): 6.1 min on 16 vCPUs (Intel Xeon)."]}}